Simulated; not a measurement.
{"layers_of": "I", "formula": "I", "series": "Only the coverage changes.", "face": "NbSi₂(10-12)", "about": "Part of a network of reactions for the thermal atomic layer deposition of NbSi2 on itself. The slab was cut from the crystal at rev-vdW-DF2's lattice (a = 4.810, c = 6.607 Å), and is 7.6 Å thick, with its lowest 52% of atoms held and Si outermost. In rev-vdW-DF2 it had the lowest surface energy, by only 1 to 3%, of 24 endings of 6 low-index faces that aren't polar, each in its smallest cell, at chemical potentials midway between those of the film's equilibria with its two neighbouring solids. In rev-vdW-DF2's tests of this slab with Cl, CO and an adatom, a finer k-mesh than the energies' moved an energy of adsorption by up to 0.006 eV (0.5%), a wider cell (where the site was the same) by 0.01 eV (1.0%), and more held layers by 0.03 eV (2.5%), where the percentages are of those energies' mean size.", "method": "Plane-wave PAW DFT in our DFT code. rev-vdW-DF2 made the structures and vibrations, from starts that learned potentials proposed, and r²SCAN+rVV10, optB88-vdW and RPBE are single points on those structures. optB88-vdW is close kin to rev-vdW-DF2, so their agreement shows little. RPBE has no dispersion, so it binds large fragments too weakly, to the slab and to each other. A star marks what is adsorbed. Energies are electronic, with no zero-point energy unless they say so. PET-MAD ran with D3 dispersion. The slab is Nb27Si60, with its lowest 45 atoms held, in a cell of 1.53 nm² by 25 Å, with a dipole correction. Its k-mesh is 2×2 shifted for structures and 3×3 shifted for energies, which are extrapolated from a Gaussian smearing of 0.2 eV. Each energy had a search for lower electronic states. rev-vdW-DF2's also tested for a magnet, and the other methods have spin only where it found one. Each layer is the lowest that was found with every copy whole and touching the slab, and with no atom of the slab over about 1.8 Å from its site. It has to repeat with the cell, so an order that doesn't fit is missed. Copies may not come within bonding distance, of about 1.25 single bonds, except by metal, Si or B atoms, or as bare P. Nothing here tests a layer against breaking up, or against a compound of the film.", "known_errors": ["Against 9 binding energies of H, O and small molecules on Ru, Rh and Ir, derived from measurements, the mean absolute error was 0.33 eV (29% of the mean size) in rev-vdW-DF2, 0.49 (43%) in r²SCAN+rVV10, 0.33 (29%) in optB88-vdW and 0.29 (25%) in RPBE. In rev-vdW-DF2, all of them were too strong. RPBE's error is mostly that of NH₃ and two alkanes, which it binds too weakly or not at all. In rev-vdW-DF2, 7 differences between them of over 0.2 eV (0.61 on average) were 25% off, and 100% had the right sign. So rev-vdW-DF2 missed our pass mark (0.2 eV and 25%, with differences under 50% off and 85% right in sign). Trends between faces are barely tested. No measured case had a halogen, a precursor or a large ligand, or was on Mo or a compound.", "Against the 7 densest layers seen in vacuum on Ru and Rh, the mean absolute error was 0.10 of a layer (17% of the mean size) in rev-vdW-DF2, 0.14 (23%) in r²SCAN+rVV10, 0.10 (17%) in optB88-vdW and 0.08 (14%) in RPBE. Ours end where one more molecule binds by under 30 kT, partly at assumed temperatures, and Cl's and Br's were 56% and 31% too dense in rev-vdW-DF2, though slow sticking may limit the measured ones. Against 2 measured falls of binding with coverage on Ru, the mean absolute error was 0.18 eV (41% of the mean size) in rev-vdW-DF2, 0.15 (34%) in r²SCAN+rVV10, 0.18 (40%) in optB88-vdW and 0.07 (16%) in RPBE. So rev-vdW-DF2 met our pass mark (20% in the layers, and 0.2 eV and 50% in the falls). No measured case was of a large ligand, or on Mo or a compound.", "For 42 random fragments and faces, a search twice as long from another seed differed by 0.010 eV a copy on average over 216 counts (4% of their mean change with coverage), and 0.24 at worst, where no atom of the slab had moved by over 0.8 Å. Where one had, it was 0.037 eV a copy on average over 69 counts (11% of their mean change with coverage), and 0.23 at worst.", "In 54 random cases with no spin in the narrower cells, VASP's r²SCAN+rVV10 gave the changes in a copy's mean energy with coverage within 0.011 eV of this program's on average (2.4% of their mean size), and 0.05 eV at worst."], "search": "At each count the learned potential PET-MAD began 64 to 96 relaxations, of ordered and random arrangements and of changes to the lowest. Another learned potential also ranked the lowest, with short anneals. DFT relaxed up to 5 of each count, and a lower one may exist.", "reaction": "½ I2(g) → I*", "how_to_read": "A further copy's energy is the mean for those added since the row before. Structures have z from the clean slab's highest atom. Only the last listed copy vibrates, with everything else still, and it needn't be a typical one.", "clean_face_in_rev-vdW-DF2": {"sides_Å": [[14.34, 0.0], [-4.66, 10.7]], "repeats_of_its_smallest_cell": 3, "work_function_eV": 4.98, "highest_atoms_Å": "Si 5.95 6.00 -2.35; Si 2.73 2.43 -2.35; Si 9.18 9.56 -2.35; Si 8.94 4.89 -1.90; Si 5.71 1.33 -1.90; Si -2.18 8.46 -1.90; Si 10.46 1.90 -1.39; Si 2.58 9.04 -1.39; Si -0.65 5.47 -1.39; Nb 6.76 8.52 -1.57; Nb 3.54 4.95 -1.57; Nb 0.31 1.38 -1.57; Nb 6.58 3.77 -1.20; Nb 3.36 0.20 -1.20; Nb 9.81 7.34 -1.20; Nb 7.97 0.89 -0.74; Nb 0.08 8.02 -0.74; Nb 11.19 4.45 -0.74; Si 12.27 0.23 -0.66; Si 4.38 7.36 -0.66; Si 1.15 3.80 -0.66; Si 7.43 6.20 -0.40; Si 4.20 2.64 -0.40; Si -3.68 9.77 -0.40; Si 4.93 9.74 -0.03; Si 1.70 6.17 -0.03; Si 12.81 2.60 -0.03; Si 8.92 3.30 0.00; Si 1.03 10.43 0.00; Si -2.19 6.86 0.00"}, "layers": [{"copies": 1, "per_nm²": 0.7, "each_further_copy_eV": {"rev-vdW-DF2": -1.7, "r²SCAN+rVV10": -1.84, "optB88-vdW": -1.67, "RPBE": -1.26, "range": "0.58 eV, 36% of their mean size (0.17 eV without RPBE)", "signs": "agree"}, "in_rev-vdW-DF2": {"copies_by_their_bonds": {"I to 1 Nb and 1 Si": 1}, "bonds_to_the_slab_Å": {"I–Nb": "2.96", "I–Si": "2.59"}, "mean_bader_charge_e": -0.4, "work_function_eV": 4.82, "largest_move_of_a_slab_atom_Å": 0.18, "the_last_copy's_wavenumbers_cm-1": "39 72 121", "structure_Å": "I 6.75 0.68 1.97"}}, {"copies": 4, "per_nm²": 2.6, "each_further_copy_eV": {"rev-vdW-DF2": -1.72, "r²SCAN+rVV10": -1.88, "optB88-vdW": -1.7, "RPBE": -1.22, "range": "0.66 eV, 40% of their mean size (0.18 eV without RPBE)", "signs": "agree"}, "mean_of_all_copies_eV": {"rev-vdW-DF2": -1.72, "r²SCAN+rVV10": -1.87, "optB88-vdW": -1.69, "RPBE": -1.23}, "in_rev-vdW-DF2": {"copies_by_their_bonds": {"I to 1 Nb and 1 Si": 4}, "bonds_to_the_slab_Å": {"I–Nb": "2.96 to 2.98", "I–Si": "2.58 to 2.65"}, "to_the_nearest_other_copy_Å": "3.93 to 4.83", "mean_bader_charge_e": -0.4, "work_function_eV": 4.55, "largest_move_of_a_slab_atom_Å": 0.2, "the_last_copy's_wavenumbers_cm-1": "46 78 121", "structure_Å": "I -1.13 7.76 1.98; I 6.29 5.04 1.51; I 6.73 0.68 1.96; I 10.08 4.08 1.98"}}, {"copies": 6, "per_nm²": 3.9, "each_further_copy_eV": {"rev-vdW-DF2": -1.52, "r²SCAN+rVV10": -1.63, "optB88-vdW": -1.53, "RPBE": -1.02, "range": "0.61 eV, 43% of their mean size (0.11 eV without RPBE)", "signs": "agree"}, "mean_of_all_copies_eV": {"rev-vdW-DF2": -1.65, "r²SCAN+rVV10": -1.79, "optB88-vdW": -1.64, "RPBE": -1.16}, "in_rev-vdW-DF2": {"copies_by_their_bonds": {"I to 1 Nb and 1 Si": 5, "I to 1 Si": 1}, "bonds_to_the_slab_Å": {"I–Nb": "2.95 to 3.00", "I–Si": "2.56 to 2.62"}, "to_the_nearest_other_copy_Å": "3.93 to 4.07", "mean_bader_charge_e": -0.4, "work_function_eV": 4.66, "largest_move_of_a_slab_atom_Å": 0.49, "the_last_copy_is_bonded": "I to 1 Nb and 1 Si", "the_last_copy's_wavenumbers_cm-1": "46 79 122", "structure_Å": "I -1.05 7.74 1.96; I 2.48 5.80 2.57; I 6.35 5.05 1.51; I 3.06 1.53 1.49; I 6.85 0.52 1.97; I 10.12 4.05 1.99"}}, {"copies": 8, "per_nm²": 5.2, "each_further_copy_eV": {"rev-vdW-DF2": -1.57, "r²SCAN+rVV10": -1.69, "optB88-vdW": -1.58, "RPBE": -1.04, "range": "0.65 eV, 44% of their mean size (0.12 eV without RPBE)", "signs": "agree"}, "mean_of_all_copies_eV": {"rev-vdW-DF2": -1.63, "r²SCAN+rVV10": -1.76, "optB88-vdW": -1.63, "RPBE": -1.13}, "in_rev-vdW-DF2": {"copies_by_their_bonds": {"I to 1 Nb and 1 Si": 6, "I to 1 Si": 2}, "bonds_to_the_slab_Å": {"I–Nb": "2.94 to 3.00", "I–Si": "2.55 to 2.60"}, "to_the_nearest_other_copy_Å": "3.92 to 3.98", "mean_bader_charge_e": -0.4, "work_function_eV": 4.75, "largest_move_of_a_slab_atom_Å": 0.56, "the_last_copy_is_bonded": "I to 1 Nb and 1 Si", "the_last_copy's_wavenumbers_cm-1": "47 80 122", "structure_Å": "I -0.94 7.61 1.96; I 2.56 5.83 2.56; I 5.77 9.38 2.57; I 6.38 5.10 1.50; I 3.13 1.51 1.52; I 9.62 8.65 1.51; I 6.92 0.46 1.95; I 10.13 4.04 1.98"}}, {"copies": 10, "per_nm²": 6.5, "mean_of_all_copies_eV": {"rev-vdW-DF2": -1.49, "r²SCAN+rVV10": -1.62, "optB88-vdW": -1.48, "RPBE": -0.95}, "in_rev-vdW-DF2": {"copies_by_their_bonds": {"I to 1 Nb and 1 Si": 6, "I to 1 Si": 3, "I to 1 Nb and 2 Si": 1}, "bonds_to_the_slab_Å": {"I–Nb": "2.93 to 3.05", "I–Si": "2.53 to 2.72"}, "to_the_nearest_other_copy_Å": "3.46 to 3.97", "mean_bader_charge_e": -0.38, "work_function_eV": 4.72, "largest_move_of_a_slab_atom_Å": 1.21, "the_last_copy_is_bonded": "I to 1 Nb and 2 Si", "the_last_copy's_wavenumbers_cm-1": "61 112 123", "structure_Å": "I 1.12 5.02 2.64; I 5.90 9.69 2.79; I 6.96 0.34 1.96; I 3.19 1.50 1.51; I -1.17 7.93 1.90; I 9.46 8.65 1.45; I 13.53 1.77 2.48; I 10.33 3.82 1.99; I 6.80 4.87 1.59; I 3.87 6.60 0.96"}}, {"copies": 12, "per_nm²": 7.8, "mean_of_all_copies_eV": {"rev-vdW-DF2": -1.27, "r²SCAN+rVV10": -1.37, "optB88-vdW": -1.26, "RPBE": -0.69}, "in_rev-vdW-DF2": {"copies_by_their_bonds": {"I to 1 Nb and 1 Si": 5, "I to 1 Si": 5, "I to 1 Nb and 2 Si": 1, "I to 2 Nb and 2 Si": 1}, "bonds_to_the_slab_Å": {"I–Nb": "2.85 to 3.02", "I–Si": "2.54 to 3.02"}, "to_the_nearest_other_copy_Å": "3.46 to 3.69", "mean_bader_charge_e": -0.35, "work_function_eV": 4.92, "largest_move_of_a_slab_atom_Å": 1.13, "the_last_copy_is_bonded": "I to 1 Nb and 1 Si", "the_last_copy's_wavenumbers_cm-1": "59 92 134", "structure_Å": "I 3.64 1.37 1.50; I -2.67 4.92 2.07; I 5.47 8.86 2.55; I 2.40 6.28 2.82; I 7.08 12.13 2.42; I 0.59 2.94 0.98; I -0.90 8.03 1.87; I -4.04 10.11 2.29; I 8.68 7.11 1.48; I 8.31 3.54 2.70; I 5.24 4.96 1.01; I 7.03 0.10 1.94"}}, {"copies": 13, "per_nm²": 8.5, "mean_of_all_copies_eV": {"rev-vdW-DF2": -1.07, "r²SCAN+rVV10": -1.15, "optB88-vdW": -1.06, "RPBE": -0.49}, "in_rev-vdW-DF2": {"copies_by_their_bonds": {"I to 1 Si": 5, "I to 1 Nb and 1 Si": 5, "I to 1 Nb and 2 Si": 1, "I to 2 Nb and 1 Si": 1, "I to 2 Nb and 2 Si": 1}, "bonds_to_the_slab_Å": {"I–Nb": "2.81 to 3.17", "I–Si": "2.53 to 3.10"}, "to_the_nearest_other_copy_Å": "3.38 to 3.76", "mean_bader_charge_e": -0.34, "work_function_eV": 5.15, "largest_move_of_a_slab_atom_Å": 1.32, "the_last_copy_is_bonded": "I to 2 Nb and 2 Si", "the_last_copy's_wavenumbers_cm-1": "89 111 141", "structure_Å": "I -1.64 6.49 2.92; I 8.28 3.41 2.84; I 12.09 3.17 1.76; I 6.30 7.44 1.44; I -2.17 9.88 1.58; I 8.50 10.23 2.66; I 1.20 8.93 1.96; I 4.92 4.38 1.01; I 1.22 2.28 1.03; I 2.18 5.54 2.94; I 9.23 0.19 1.77; I 4.89 1.51 3.09; I 9.63 6.15 1.33"}}], "denser_layers": "With 14 copies PET-MAD's relaxations left no such layer: two copies came within bonding distance (32 starts). DFT didn't try that count. So the last row is where the search ended, and a real layer may saturate before or after it.", "lower_structures": ["In rev-vdW-DF2, with 13 in the cell, a start in which a copy rose out of contact with the slab ended 0.36 eV a cell lower, so that layer is at best metastable."], "whether_the_methods_agree_on_further_copies": {"margin_eV": 0.05, "on_each_member's_sign": {"agree": 4, "disagree": 0}, "on_each_pair's_order": {"agree": 4, "disagree": 0, "too_close_to_tell": 2}}, "doubts": ["Some of these results are doubtful; see the notes after them."], "notes_on_the_results": {"doubts": ["With 10, 12, 13 in the cell, atoms of the slab move by up to 1.3 Å, which the listed structures don't show. So those energies include a lifting of atoms or a rebuilding of the face, which wasn't searched for itself. They can lie several eV a cell above the lowest, so no further copy's energy is listed between such a row and the next."]}, "run_times": ["a search for a fragment's layers with the learned potential PET-MAD (103 atoms): 1,825 s on 16 vCPUs (AMD EPYC).", "anneals by molecular dynamics, and relaxations with a learned potential, and not DFT, 7 runs (88 to 100 atoms): 102 to 153 s each on one shared H100.", "relaxations with a learned potential, and not DFT, 7 runs (88 to 100 atoms): 1 to 2 s each on one shared H100.", "rev-vdW-DF2 relaxation of a slab in our DFT code, 31 runs (87 to 100 atoms): 33 to 248 s each on 16 vCPUs (AMD EPYC).", "rev-vdW-DF2 single point on a slab in our DFT code, with a search for lower electronic states, 9 runs (87 to 100 atoms): 16 to 433 s each on 16 vCPUs (AMD EPYC).", "r²SCAN+rVV10 single point on a slab in our DFT code, with a search for lower electronic states, 8 runs (87 to 100 atoms): 89 to 205 s each on 16 vCPUs (AMD EPYC).", "optB88-vdW single point on a slab in our DFT code, with a search for lower electronic states, 8 runs (87 to 100 atoms): 48 to 76 s each on 16 vCPUs (AMD EPYC).", "RPBE single point on a slab in our DFT code, with a search for lower electronic states, 8 runs (87 to 100 atoms): 24 to 87 s each on 16 vCPUs (AMD EPYC, Intel Xeon).", "rev-vdW-DF2 force constants of an adsorbate by finite differences in our DFT code, 7 runs (88 to 100 atoms): 92 to 139 s each on 16 vCPUs (AMD EPYC)."]}